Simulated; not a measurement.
{"formula": "LaScPt2Cu", "space_group": "I-4m2", "property": "optical response and colour of a metal", "method": {"name": "r²SCAN", "program": "dft", "known_error": "In our tests on 21 metals, its reflectance near 633 nm missed the measured one by 4 percentage points in the median, but by 19 to 28 in copper, TiN and AuAl₂, and in an earlier test by 38 in VN."}, "notes": ["The spectrum is that of independent particles, without local fields or spin–orbit coupling. The free electrons' damping isn't calculated, but taken as 0.1 eV. The transitions between bands are smeared by 0.1 eV, and their lifetimes, which would smooth peaks and dips, are left out.", "A reflectance is a flat surface's at normal incidence, and the colour is that of its mirror reflection in daylight. They and ε are means over polarisations. The film is free-standing and has that mean ε, and the sunlight is AM1.5G. The sphere is far smaller than the wavelength, and a value for a range is a mean over photon energy. The dip is the lowest clear local minimum from 390 to 750 nm, and its place is only rough.", "r²SCAN puts the filled d bands of Cu too high, so any transitions from them begin too low, in a true metal by some tenths of an eV. r²SCAN misplaces the f levels of La, so the transitions from or to them are unreliable.", "The lowest plasmon is taken as the first energy at which ε₁ rises through zero with an ε₂ under 2, or under 5 if that zero is sharp. The strongest peak of energy loss can lie far higher. Over 8 eV ε₁ often grazes zero, so the plasmon can be many eV wide, and another zero could have counted. Its energy hasn't been tested against measurement."], "values": {"unscreened_plasma_energy_of_free_electrons_eV": 3.82, "least_unscreened_plasma_energy_over_polarisations_eV": 3.73, "polarisation_of_plasmon_and_onset": "none, as they are those of the mean ε", "lowest_plasmon_eV": 11.4, "interband_onset_eV": null, "reflectance_percent": {"450 nm": 42, "550 nm": 44, "633 nm": 45, "650 nm": 45}, "permittivity_at_633_nm": {"ε1": 2.0, "ε2": 13}, "dip_in_reflectance": {"wavelength_nm": 480, "reflectance_percent": 38}, "interband_ε2": {"0.5 eV": 89, "0.75 eV": 43, "1 eV": 33, "1.25 eV": 22, "1.5 eV": 15, "2 eV": 14, "3 eV": 12, "5 eV": 7.9}, "colour_CIELAB": {"L*": 72, "a*": 3, "b*": 3, "C*": 4}, "sunlight_absorbed_by_an_opaque_piece_percent": 45, "daylight_through_a_10_nm_film_percent": 34, "width_of_hyperbolic_range_eV": 0.0, "absorption_of_a_small_sphere_in_water_um2_per_um3": {"400 to 700 nm": 17, "700 to 1350 nm": 7.4}, "mean_interband_ε2_from_800_to_2500_nm": 37}, "structure": {"cell": {"a": 3.994, "c": 12.709}, "sites": [["La", "2a", 0, 0, 0], ["Sc", "2c", 0, 0.5, 0.25], ["Pt", "4e", 0, 0, 0.391], ["Cu", "2d", 0, 0.5, 0.75]], "relaxed_in": "r²SCAN", "starting_structure": "a calculated one from the Alexandria database"}, "ground_state": {"method": "r²SCAN", "program": "dft", "energy_above_hull_meV_per_atom": 64, "magnetic_order": "none"}, "notes_on_the_results": {"notes": ["The free electrons' plasma energy is 3.82 eV (3.7 across c and 4.0 along c). The mean ε₁ first rises through zero at 1.83 eV, but with an ε₂ of 12 that is too damped to count as a plasmon. The lowest zero that is sharp, or has little loss, is the plasmon at 11.40 eV.", "Up to 8 eV, the mean ε₂ of the transitions between bands has a local peak of 15 at 2.8 eV. It is already over 1 at 0.3 eV, the lowest energy that is looked at, so no onset is given. A clear window, in which it stays under 1 just above the plasmon, is looked for only where the plasmon lies under 5 eV.", "Between 0.5 and 5 eV, a small sphere of it in water absorbs with its most prominent peak at 2.44 eV, where its cross-section for each volume is 19 μm² per μm³ and ε is 1.2 + 9.2i for the polarisation that absorbs most. By 5 eV that cross-section has risen further, to 67. The sphere's plasmon needs ε₁ near −3.5 and a small ε₂.", "From 2.79 eV to 4.04 eV, ε₁ is negative for one polarisation and positive for another, and that is the widest of several such stretches. But to count as hyperbolic it has to be larger in size than ε₂ in both, and no such range is 0.05 eV wide. Within that stretch it comes nearest at 3.43 eV, where ε is 5.1 + 15i across c and −4.5 + 13i along c."]}, "run_times": {"this_property": ["r²SCAN single point with independent-particle optics (5 atoms, 576 k-points, 97 bands, k·p interpolation between the k-points): 54 s on 4 vCPUs (AMD EPYC)."]}}